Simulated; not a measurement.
{"series": "Knocking atoms off bare Mo(100), then modified (added N: 1 in the cell, or 1.3 per nm²), along the normal", "what_changes": "the kicked atoms", "about": "These values are gathered from the members' own records, and the series may have further members that aren't given here. A pair of members is compared in the methods that have both. The methods disagree on it if two put it in opposite orders, each by more than any stated margin, and it's otherwise too close to tell if one is within that margin. Signs are counted likewise. A percentage is null where the mean size is within the margin. Agreement between methods doesn't show that they're right.", "quantities": [{"quantity": "the least kick that takes it off, in eV", "methods_and_checks": ["Molecular dynamics in r²SCAN in VASP, on few k-points, with each threshold found to within 3%. Where surfaces are compared, each has one site, chosen for its few bonds to the host, and beside a foreign atom if any is. It needn't be the easiest site. A group's atoms all get the same velocity, and the threshold for a recoil of just one of them could be quite different. A sample was searched again in other functionals. Three thresholds in r²SCAN were checked against electron-beam damage. A threshold's largest part is the energy to free an atom, which was checked by 24 elements' cohesive energies, without zero-point or spin–orbit terms. In r²SCAN those are a mean of 0.36 eV (6%) off, and the differences between elements 0.51 eV (25%), of which 94% have the right sign. The three thresholds meet the marks that were set beforehand, but those differences miss theirs, of 20%, so a comparison between elemental solids is rough."], "members": [{"member": "Mo from atom 48, with 10 bonds to Mo and N", "note": "Its own record lists doubts.", "r²SCAN": 6.62}, {"member": "MoN from atom 48, with 13 bonds to Mo", "note": "Mo leaves. Its own record lists doubts.", "r²SCAN": 7.84}]}, {"quantity": "the frozen removal energy, in eV", "methods_and_checks": ["In VASP, on few k-points. The energy to take the kicked atoms far away with every atom frozen, theirs and the slab's, as single points on the r²SCAN structure. The slab and the free atoms are each neutral, and each the lowest that a few starting spins led to. The other methods start from r²SCAN's electronic states, and only rVV10 has long-range dispersion. Nothing relaxes, so it's more than a desorption energy. It can't be measured."], "members": [{"member": "Mo from atom 48, with 10 bonds to Mo and N", "note": "Its own record lists doubts.", "r²SCAN": 6.51, "r²SCAN+rVV10": 6.9, "PBEsol": 8.17, "RPBE": 6.3}, {"member": "MoN from atom 48, with 13 bonds to Mo", "note": "Its own record lists doubts.", "r²SCAN": 11.02, "r²SCAN+rVV10": 11.51, "PBEsol": 12.66, "RPBE": 10.11}], "agreement": {"margin": 0.1, "all methods": {"on_each_member's_sign": {"agree": 2, "disagree": 0}, "on_each_pair's_order": {"agree": 1, "disagree": 0}}, "r²SCAN+rVV10 against r²SCAN": {"on_each_member's_sign": {"agree": 2, "disagree": 0}, "on_each_pair's_order": {"agree": 1, "disagree": 0}, "mean_difference": 0.44, "mean_absolute_difference_as_percent_of_the_mean_size": 5.0, "mean_absolute_difference_in_changes_between_members_as_percent_of_their_mean_size": 2.2}, "PBEsol against r²SCAN": {"on_each_member's_sign": {"agree": 2, "disagree": 0}, "on_each_pair's_order": {"agree": 1, "disagree": 0}, "mean_difference": 1.65, "mean_absolute_difference_as_percent_of_the_mean_size": 18.8, "mean_absolute_difference_in_changes_between_members_as_percent_of_their_mean_size": 0.4}, "RPBE against r²SCAN": {"on_each_member's_sign": {"agree": 2, "disagree": 0}, "on_each_pair's_order": {"agree": 1, "disagree": 0}, "mean_difference": -0.56, "mean_absolute_difference_as_percent_of_the_mean_size": 6.4, "mean_absolute_difference_in_changes_between_members_as_percent_of_their_mean_size": 15.5}}}]}